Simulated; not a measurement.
{"material": "amorphous Si₅₆Ca₄₄ oxynitride with 31% N", "nominal_atomic_percent": {"Ca": 18.72, "N": 17.81, "O": 39.65, "Si": 23.82}, "how_its_cells_were_made": "The learned potential PET-MAD-S 1.6 cooled 6 melts of about 101 atoms (starting temperature 3700 to 4200 K) at 82 to 92 K/ps, with its pressure corrected to DFT's, to 45% of their starting temperature, and then to 300 K in a few ps. VASP, in r²SCAN+rVV10 without spin, then relaxed each glass's atoms and volume at 0 K. Springs kept the hot anions from pairing. So fast a quench leaves more disorder than a real glass has, and the composition may really crystallise or unmix.", "cells": 6, "density": {"method": "The volume that VASP's r²SCAN+rVV10 gave after the learned potential's quench.", "known_error": "It was 4% from the measured density (root mean square) in 45 oxide glasses and dense films.", "g_per_cm3": 2.93}, "thermal_conductivity": {"method": "Calculated by the harmonic theory of Allen and Feldman, in r²SCAN+rVV10 without spin, by our plane-wave PAW DFT code. That relaxed each cell's atoms again at its volume, to 0.003 eV/Å, and found its force constants by perturbation theory, at 500 eV and Γ. They were interpolated to 4×4×4 wavevectors, with the long-ranged forces of the Born charges. A mode's diffusivity sums its couplings to the others by the heat flux, and we gave that sum's delta function a Gaussian's standard deviation of 1.3 meV, which is four spacings of the lower half of the modes. The modes have Bose–Einstein statistics, and the structure is frozen at every temperature. Anharmonicity, the long free paths of sound waves, any electrons' heat and a film's interfaces are left out.", "known_error": "It usually reads low, and it failed its check on films. For about 55 bulk oxide glasses at room temperature, it gave a median 0.8 of the measured value, and 0.65 to 1.1 for eight in ten. About a quarter of those were measured as diffusivities, which we multiplied by our own heat capacities. For 19 oxide and nitride films the median was 0.8 too, but that range was 0.5 to 1.6, and it predicted the changes between one laboratory's films no better than assuming none. In–Zn and In–Ga–Zn oxides read 0.45 to 0.75, and no oxide of Hf or Zr could be checked. Other temperatures are nearly unchecked, and the cold values can be much lower still, as Si₃N₄'s was at 100 K.", "numerical_tests": "In tests on three to fourteen oxide cells each, other k-points, a higher cutoff or HSE06 moved the value at 300 K by under 2%. Twice the atoms moved Al₂O₃'s by 2%, and SiO₂'s by −1 ± 8%. VASP's force constants, with our own sum, agreed within 3% in two cells.", "at_300_k_w_per_m_k": 0.909, "its_standard_error_over_the_cells": 0.02, "by_cell_at_300_k_w_per_m_k": {"1": 0.899, "2": 0.901, "3": 0.935, "4": 0.966, "5": 0.837, "6": 0.914}, "thermal_diffusivity_at_300_k_mm2_per_s": 0.433, "by_temperature_w_per_m_k": {"100 K": 0.468, "150 K": 0.648, "200 K": 0.767, "250 K": 0.849, "300 K": 0.909, "400 K": 0.986, "500 K": 1.03, "600 K": 1.06}}, "minimum_thermal_conductivity": {"method": "Cahill and Pohl's formula, for comparison, with the speeds of sound from Voigt's averages of VASP's r²SCAN+rVV10 elastic constants. For those a learned potential proposed how the ions follow a strain.", "known_error": "For about 75 oxides and nitrides, the value at 300 K was a median 1.0 times the measured one, and 0.7 to 1.6 for eight in ten. Such cells' Young's moduli average about a fifth under the measured ones, so the speeds are probably a tenth low.", "longitudinal_and_transverse_speeds_km_per_s": [6.79, 3.72], "at_300_k_w_per_m_k": 1.2, "at_high_temperature_w_per_m_k": 1.4}, "thermodynamics": {"method": "Our harmonic sums over the same r²SCAN+rVV10 modes of our DFT code, at constant volume.", "known_error": "They weren't checked against measurements. They leave out anharmonicity, expansion, the glass transition and the configurational entropy.", "heat_capacity_j_per_g_k": {"100 K": 0.267, "150 K": 0.42, "200 K": 0.542, "250 K": 0.639, "300 K": 0.717, "400 K": 0.828, "500 K": 0.899, "600 K": 0.945}, "vibrational_entropy_at_300_k_j_per_k_and_mole_of_atoms": 15.9, "zero_point_energy_mev_per_atom": 88.4}, "vibrations": {"method": "Our sums over the same harmonic r²SCAN+rVV10 modes and Allen–Feldman diffusivities of our DFT code, with the cells pooled. A participation ratio is 1 where all atoms share a mode's energy equally.", "known_error": "They weren't checked against measurements. In four cells of various glasses, VASP's wavenumbers agreed within about 5 cm⁻¹ (root mean square). So small a cell describes the lowest band poorly, and overstates a localised mode's participation ratio.", "columns": ["per cent of the modes", "their mean diffusivity in mm²/s", "per cent of the conductivity at 300 K", "their mean participation ratio at Γ", "per cent of the infrared intensity at Γ, by the Born charges of every cell"], "by_wavenumber_per_cm": {"0 to 100": [5.2, 0.902, 16.1, 0.29, 0.7], "100 to 200": [15.5, 0.61, 31.5, 0.34, 4.0], "200 to 300": [15.9, 0.474, 23.4, 0.41, 7.1], "300 to 400": [13.4, 0.328, 12.2, 0.43, 5.9], "400 to 500": [12.1, 0.298, 8.7, 0.41, 10.8], "500 to 600": [7.9, 0.223, 3.6, 0.35, 6.1], "600 to 700": [4.7, 0.128, 1.0, 0.21, 4.2], "700 to 800": [5.1, 0.139, 0.9, 0.19, 8.8], "800 to 900": [6.2, 0.143, 0.9, 0.16, 17.9], "900 to 1000": [7.1, 0.183, 1.0, 0.17, 18.1], "1000 to 1100": [4.6, 0.202, 0.6, 0.12, 10.7], "1100 to 1200": [1.8, 0.128, 0.1, 0.05, 4.5], "1200 to 1300": [0.5, 0.067, 0.0, 0.02, 1.1]}}, "dielectric_response": {"method": "Perturbation theory in r²SCAN+rVV10 by our DFT code, on a shifted 2×2×2 mesh, with the ions' part from the harmonic modes at Γ. One soft mode can dominate that part in a cell, so these are medians over every cell.", "known_error": "These weren't themselves checked against measurements. In 356 oxide cells both constants were a median 2% above those of a method in VASP, whose static constant erred by about 25% against measured oxides. That one was 1.6 to 1.8 times too high for five of nine films with much La or Zr, and only 0.4 to 0.6 of the four highest measured constants, those of Nb₂O₅, SrTa₂O₆, LaLuO₃ and a bismuth borate.", "electronic_dielectric_constant": 3.15, "static_dielectric_constant": 10.0, "mean_born_charges_e": {"Ca": 2.39, "N": -2.25, "O": -1.94, "Si": 3.03}}, "run_times": ["r²SCAN+rVV10 relaxation, perturbation theory with a field and Allen–Feldman sums in our DFT code, 6 runs (101 atoms): 389 to 801 s each on 16 vCPUs (AMD EPYC)."]}